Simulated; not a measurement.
{"formula": "La3PTe2", "space_group": "C2/c", "property": "plasma frequency and Fermi velocity", "method": {"name": "r²SCAN+rVV10", "program": "The DFT code and BoltzTraP2 26.3.1", "known_error": "In our tests on 28 metals, its plasma frequencies missed the measured ones by 13% in the median and were mostly too high, most of all in the magnets Fe and FeSn, at 1.7 and 2.6 times the measured."}, "notes": ["BoltzTraP2 interpolated the bands from 1241 irreducible k-points. The sums over the Fermi surface are at 300 K, without spin–orbit coupling. The plasma frequency is Drude's, unscreened. All electrons are taken to have one mean free path λ, which isn't calculated. Correlations that make electrons heavier are left out."], "structure": {"cell": {"a": 7.841, "b": 13.371, "c": 7.67, "beta": 109.43}, "sites": [["La", "4c", 0.25, 0.25, 0], ["La", "8f", 0.2161, 0.0737, 0.4964], ["P", "4e", 0, 0.9125, 0.25], ["Te", "4e", 0, 0.2589, 0.25], ["Te", "4e", 0, 0.5813, 0.25]], "relaxed_in": "r²SCAN+rVV10", "starting_structure": "a calculated one from the Alexandria database"}, "values": {"plasma_frequency_eV": 3.38, "rms_fermi_velocity_1e5_m_per_s": 5.48, "resistivity_times_mean_free_path_1e-16_ohm_m2": 24.6, "lowest_plasma_frequency_eV": 2.94, "highest_plasma_frequency_eV": 3.69, "resistivity_times_mean_free_path_along_best_axis_1e-16_ohm_m2": 21.2, "resistivity_times_mean_free_path_along_worst_axis_1e-16_ohm_m2": 31.9}, "ground_state": {"method": "r²SCAN+rVV10", "program": "dft", "energy_above_hull_meV_per_atom": 26, "magnetic_order": "none"}, "notes_on_the_results": {"notes": ["The plasma frequency is 3.69 eV at 12° from the normal to the ab plane, 3.46 along b and 2.94 at 12° from a, with a root mean square of 3.38. On their own k-mesh, these sums have 0.46 states per eV and atom at the Fermi level.", "The resistivity times λ is 21.2 × 10⁻¹⁶ Ω m² at 12° from the normal to the ab plane, 23.0 along b and 31.9 at 12° from a, with a harmonic mean of 24.6.", "The remaining notes are on the crystal's structure and ground state.", "Another structure of this formula, one from Alexandria in space group C2/m, lies 26 meV per atom below the crystal."]}, "run_times": {"this_property": ["r²SCAN+rVV10 single point with band energies, 7 runs (12 atoms, 5×5×5 k-mesh): from 14 s (bands at 68 k-points) to 63 s (bands at 1,241 k-points) on 16 vCPUs, summing to 3.8 min.", "BoltzTraP2, band interpolation and Boltzmann transport, 4 runs (12 atoms, 6 bands): from 4 s (68 irreducible k-points) to 10 s (1,241 irreducible k-points) on 4 vCPUs (AMD EPYC), summing to 25 s.", "Together these used 63 vCPU-minutes."]}}